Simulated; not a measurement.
{"formula": "MgMn2Ga2", "space_group": "P4/mbm", "property": "orbital make-up of the electronic states", "method": {"name": "r²SCAN, with Löwdin's projections of the states", "program": "our DFT code", "known_error": "In our tests on 61 crystals, our DFT code and VASP agreed within 0.05 eV on a centre and 1 point on a share nine times in ten, but another choice of orbitals often changes a share by 10 to 60% of itself, and typically moves a centre by 0.1 eV, or by 0.3 for an early metal's d and 0.7 for a metal's p."}, "notes": ["Our DFT code projects the states on free atoms' orbitals, made orthogonal by Löwdin's method, and our own script averages over energy, so counts and shares are approximate.", "A shell's centre is the mean energy of the middle 80% of its filled states, over all its element's atoms, and its marks are the means around their 10% and 90% points. Its count includes its share of the bonds, so a formally empty shell has one too.", "Energies are from the Fermi level, and states are counted down to −12 eV, or −17 for Ga 4s and Ga 4p. A shell may have gaps between its marks, so its centre is a mean and needn't be a level. Weight in a distant band can pull a mark far out, and the centre too.", "Densities of states are of both spins, and are converged to about 5%, except beside narrow peaks and in dips. Those at the Fermi level are averaged over about 0.1 eV, so beside a steep edge they take in its tail.", "The rest of the states lies in shells that aren't named, such as most elements' outer s, or in no orbital, as between the atoms. Most metals' empty p shells aren't projected on, so their neighbours' counts and shares take in part of that weight.", "The remaining notes are on the crystal's structure and ground state.", "r²SCAN can give a metal moments that are too large, or that the real one lacks, and can choose the wrong order.", "r²SCAN's large moments on Mn made several metals' volumes over 5% too large in our tests."], "structure": {"cell": {"a": 7.249, "c": 2.998}, "sites": [["Mg", "2a", 0, 0, 0], ["Mn", "4h", 0.1769, 0.6769, 0.5], ["Ga", "4g", 0.3762, 0.8762, 0]], "relaxed_in": "r²SCAN", "starting_structure": "a calculated one from the Alexandria database"}, "values": {"filled_shells": {"Mn 3d": {"electrons_per_atom": 5.7, "centre_eV": -3.1, "lower_mark_eV": -4.5, "upper_mark_eV": -1.1}, "Ga 4s": {"electrons_per_atom": 1.2, "centre_eV": -7.36, "lower_mark_eV": -10.2, "upper_mark_eV": -2.9}, "Ga 4p": {"electrons_per_atom": 2.8, "centre_eV": -3.7, "lower_mark_eV": -7.7, "upper_mark_eV": -1.1}}, "states_at_the_fermi_level_per_eV_per_atom": 0.22, "mean_states_per_eV_per_atom_in_ranges_from_the_fermi_level": {"−1.5 to 0 eV": 0.43, "−0.3 to 0 eV": 0.21, "0 to 0.3 eV": 0.46, "0 to 1.5 eV": 0.66}, "shares_at_the_fermi_level_percent": {"Mn 3d": 50, "Ga 4p": 29, "Ga 4s": 7, "the rest": 14}, "states_at_the_fermi_level_per_eV_per_atom_of_its_element": {"Mn 3d": 0.27, "Ga 4s": 0.037, "Ga 4p": 0.16}}, "ground_state": {"method": "r²SCAN", "program": "our DFT code", "energy_above_hull_meV_per_atom": 35, "magnetic_order": "ferromagnetic"}, "notes_on_the_results": {"notes": ["Within 1.5 eV of the Fermi level the density of states, per eV and atom and averaged over about 0.1 eV, is highest (0.94) at +0.80 eV. Within 1.5 eV of the Fermi level it is lowest (0.19) at −0.05 eV."]}, "run_times": {"this_property": ["Our DFT code, r²SCAN single point with density of states (10 atoms, 300 k-points, 1,782-point k-mesh for the density of states, spin-polarised): 61 s on 16 vCPUs (AMD EPYC)."]}}